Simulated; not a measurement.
{"formula": "Hg2CdTeSe2", "space_group": "Cmc2_1", "property": "band gap", "method": {"name": "HSE06, without phonons or spin–orbit coupling, but for the values that name the coupling", "program": "dft"}, "notes": ["The change that spin–orbit coupling makes to the gap is from HSE06 made self-consistent with it.", "In our tests on 16 gaps under 4 eV, HSE06 with the coupling was 0.2 eV narrower than measured on average, and it can be 1 eV narrower in an ionic crystal."], "caution": "Some of these results are doubtful; see the notes after them.", "structure": {"cell": {"a": 13.253, "b": 7.657, "c": 7.261}, "sites": [["Hg", "8b", 0.1714, 0.1624, 0], ["Cd", "4a", 0, 0.3137, 0.4726], ["Te", "4a", 0, 0.3329, 0.861], ["Se", "8b", 0.1694, 0.1632, 0.3675]], "relaxed_in": "r²SCAN+rVV10", "starting_structure": "a calculated one from the Alexandria database"}, "values": {"band_gap_eV": 0.46, "gap_type": "direct", "valence_top_at": "Γ", "conduction_bottom_at": "Γ", "least_direct_gap_eV": 0.46, "band_gap_with_spin_orbit_eV": 0.29, "least_direct_gap_with_spin_orbit_eV": 0.29}, "ground_state": {"method": "r²SCAN+rVV10", "program": "dft", "energy_above_hull_meV_per_atom": 43, "band_gap_eV": 0.0, "band_gap_with_spin_orbit_eV": 0.0, "magnetic_order": "none"}, "notes_on_the_results": {"notes": ["In so narrow a gap the coupling may have inverted the bands, which this calculation doesn't check.", "The remaining notes are on the crystal's structure and ground state.", "The ground state's bands, in r²SCAN+rVV10, touch or overlap only slightly, and that functional can close a real gap."], "on_the_method": {"known_error": "In our tests on 27 semiconductors to which it gave under 1 eV, HSE06 missed the measured gap by 0.2 eV on average."}}, "run_times": {"this_property": ["HSE06 single point, 2 runs (12 atoms): 28 s (3×3×3 k-mesh) and 34 s (48 k-points) on 16 vCPUs (AMD EPYC).", "HSE06 single point with band energies, 2 runs (12 atoms): 30 s (3×3×3 k-mesh, bands at 5 k-points) and 2.6 min (48 k-points, bands at 4 k-points) on 16 vCPUs (AMD EPYC).", "HSE06+SOC single point (12 atoms, 3×3×3 k-mesh): 2.5 min on 32 vCPUs (AMD EPYC).", "HSE06+SOC single point with band energies, 2 runs (12 atoms, 3×3×3 k-mesh, bands at 5 k-points): 8.3 to 8.8 min each on 16 vCPUs (AMD EPYC).", "Together these used 7.0 vCPU-hours."]}}